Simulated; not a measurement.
{"formula": "CsAmSe2", "space_group": "P6_3/mmc", "property": "magnetic ground state among collinear orders", "method": {"name": "r²SCAN+rVV10", "program": "dft", "known_error": "On compounds of Ce, Yb and the actinides in our tests, it told rightly whether a magnet has a net moment or is an antiferromagnet in 29 of 41, and gave moments to 30 of 43 that have no magnetic order."}, "notes": ["The moments are spins alone, and a site's is that within a sphere whose radius is about 0.4 of its atom's shortest bond.", "The values with spin–orbit coupling rest on a further run, with no atom moved and the spins started along c. All the others leave it out.", "The polarisation is averaged over about 0.1 eV.", "Nearly all the compounds of Am from which the hull is built are copies of like elements' compounds, so a missing competing phase is likelier than usual.", "A partly filled 5f shell has several states in r²SCAN, and a calculation can end in one that is up to 0.1 eV per atom above the lowest, with another gap and another ranking of the magnetic orders. In our tests against measurement, r²SCAN bound trivalent americium too weakly, by about 0.8 eV for each Am atom, and tetravalent by 0.4. So it can make americium divalent where it really isn't.", "The moments on americium are the spins alone, without the orbital moment. In trivalent americium, the usual kind, the orbital moment cancels the spin, so americium may really have no moment.", "r²SCAN+rVV10 can give a metal moments that are too large, or that the real one lacks, and can choose the wrong order."], "caution": "Some of these results are doubtful; see the notes after them.", "structure": {"cell": {"a": 4.342, "c": 16.423}, "sites": [["Cs", "2c", "1/3", "2/3", 0.25], ["Am", "2a", 0, 0, 0], ["Se", "4f", "1/3", "2/3", 0.5933]], "relaxed_in": "r²SCAN+rVV10", "starting_structure": "a guess, made by putting other elements into another crystal's structure, with its cell estimated from like compounds, by learned potentials and a fit to DFT's volumes"}, "values": {"magnetic_order": "ferromagnetic", "kind_of_order_is_decided_in_this_method": false, "net_moment_μB_per_formula_unit": 6.0, "magnetisation_T": 0.52, "site_moments_μB": {"Am": 6.01, "Se": -0.14}, "spin_polarisation_at_fermi_level_percent": 100, "whole_band_gap_of_the_insulating_spin_eV": 3.03, "with_spin_orbit": {"sizes_of_spin_moments_μB": {"Am": 5.79}, "net_spin_moment_μB_per_formula_unit": 5.85}, "without_it_on_the_same_k_points": {"sizes_of_spin_moments_μB": {"Am": 6.01}, "net_spin_moment_μB_per_formula_unit": 6.0}, "list_of_orders": [{"order": "parallel spins", "energy_meV_per_magnetic_atom": 0}, {"order": "spins opposed in none of the Am–Am pairs at 4.34 Å and half at 8.21 Å", "energy_meV_per_magnetic_atom": 0.3}, {"order": "spins opposed in none of the Am–Am pairs at 4.34 Å and all at 8.21 Å", "energy_meV_per_magnetic_atom": 0.5}, {"order": "spins opposed in 1/3 of the Am–Am pairs at 4.34 Å and none at 8.21 Å", "energy_meV_per_magnetic_atom": 39}]}, "ground_state": {"method": "r²SCAN+rVV10", "program": "dft", "energy_above_hull_meV_per_atom": 0}, "notes_on_the_results": {"notes": ["By their coarse meshes of k-points, the list's energies can be several meV off.", "The magnetic order is undecided, since the lowest states are too close to rank with confidence. One of them has opposed spins and no net moment, and the values are for another.", "This is the lowest state found from 11 collinear starts. The list's distances and energies, per Am, are from rougher runs with fewer k-points, on the structure relaxed from parallel spins. With the full k-points, and relaxed only where that promised a gain, the best other state (spins opposed in none of the pairs at 4.34 Å and all at 8.21 Å) lies within 0.1 meV per Am of it. The list leaves out further states, from +60 up.", "It is a half-metal, with its gap in the minority spin. r²SCAN puts the filled 5f levels of americium too high and the empty ones too low, which can close a gap, and then makes its magnetic order and spin polarisation unreliable."]}}